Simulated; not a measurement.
{"formula": "CaP4O11", "space_group": "Cmce", "property": "doping limits", "method": {"name": "r²SCAN supercells of the charged native defects, at one k-point, corrected for their size, and set against HSE06's band edges", "program": "VASP 6.6.1, with our DFT code for the band edges and the permittivity, and pydefect 0.10.1 for the correction", "known_error": "Where two crystals' limits differed by 0.75 eV or more, the one with the lower value had reached the higher measured carrier density in 26 of 26 p-type pairs, mostly against three oxides, and 36 of 47 n-type ones, and in wide gaps the limits can be too hopeful by 0.7 eV or more."}, "notes": ["The limits are from vacancies of Ca, P and O; interstitial Ca, P and O; the antisites O on Ca, O on P, Ca on O, P on O and P on Ca. Of the sites of O, only three were calculated. Net charges are in brackets, with any spin. With its electrons paired, each is taken at its usual charges, or, if it has none, at growing charges of both signs, up to one that is too great for it, and beyond 4 only as far as its ions' full charges lead. Unpaired electrons are tried where one of those states has a level for them. A listed state needn't be the defect's stable one anywhere in the gap, and at a high charge may include carriers that the host traps beside it. The supercell has 128 atoms, and its images lie 12.2 Å apart. There, at one mean-value k-point, away from Γ, VASP relaxed 124 defect structures with PBEsol, and then, with r²SCAN, each defect's best at each charge that it held. A relaxation stops, often at its first step in the second functional, once it is predicted to gain under 4 meV more in the first or 8 meV in the second, and that gain is counted. One that runs out of steps may have up to 50 meV left. The size correction (after Kumagai and Oba) uses a static permittivity of 3.9 to 5.7 by axis.", "A limit is the Fermi level at which the first of these native defects costs nothing, and says nothing of whether a dopant dissolves or is shallow.", "Aligned by the mean electrostatic potential, HSE06's valence-band top lies 0.85 eV below r²SCAN's, and its conduction-band bottom 0.32 eV above r²SCAN's, whose gap is 6.23 eV with the supercell's settings. HSE06 can make a gap this wide too narrow, and both limits too hopeful. In our tests the limits were up to 0.7 eV too hopeful in main-group oxides and nitrides, and the gaps fell shortest in salts, while those of titanates and a tantalate were about right. The chemical potentials are bounded by the crystal's competing phases, calculated in our DFT code with r²SCAN at 0 K, and by O₂ at 1000 K and 1 bar, with free energies from CODATA and the NIST-JANAF tables. Any lower form of its own formula is ignored.", "The remaining notes are on the crystal's structure and ground state.", "The gap in r²SCAN is typically 20 to 30% too narrow, by our tests."], "values": {"host_band_gap_eV": 7.4, "p_type_limit_above_valence_band_eV": null, "n_type_limit_below_conduction_band_eV": null, "growth_for_these_limits": "the best for each doping", "are_only_lower_bounds": true}, "structure": {"cell": {"a": 12.715, "b": 12.182, "c": 12.708}, "sites": [["Ca", "8f", 0, 0.2335, 0.0281], ["P", "8d", 0.1792, 0, 0], ["P", "8f", 0, 0.094, 0.2876], ["P", "16g", 0.1736, 0.0619, 0.6622], ["O", "8e", 0.25, 0.3905, 0.25], ["O", "8f", 0, 0.1339, 0.3969], ["O", "8f", 0, 0.1667, 0.1958], ["O", "16g", 0.0979, 0.0096, 0.2697], ["O", "16g", 0.1251, 0.1047, 0.9788], ["O", "16g", 0.1266, 0.1502, 0.601], ["O", "16g", 0.2386, 0.0238, 0.403]], "relaxed_in": "r²SCAN", "starting_structure": "a calculated one from the Materials Project"}, "ground_state": {"method": "r²SCAN", "program": "our DFT code", "energy_above_hull_meV_per_atom": 0, "magnetic_order": "none"}, "notes_on_the_results": {"notes": ["p-type limit: not settled, since a calculation gave no energy for the O vacancy (2+) and P on Ca (3+), which might pin first. The structures that did settle put it at 1.05 eV or more, counted from the valence-band top into the gap. With the Fermi level at that value, interstitial Ca (2+) costs nothing. This is with chemical potentials, counted from the elements at 0 K, of −8.93 eV for Ca, −4.66 eV for P and −1.10 eV for O, in equilibrium with O₂ gas at 1000 K and 1 bar and solid P₂O₅ from the Materials Project.", "In that growth, with the Fermi level at the valence-band top, the formation energies, in the order in which the donors would pin it, are −2.10 eV for interstitial Ca (2+), −0.48 eV for interstitial P (3+), 1.00 eV for Ca on O (3+, spin 1/2), 1.09 eV for Ca on O (2+), 1.71 eV for interstitial P (2+, spin 1/2), 2.71 eV for P on O (3+), 4.25 eV for P on O (2+, spin 1/2), 3.35 eV for interstitial Ca (+, spin 1/2), 5.60 eV for O on Ca (+, spin 1/2), 5.98 eV for Ca on O (+, spin 1/2), 6.13 eV for P on O (+) and 7.64 eV for O on P (+). Interstitial Ca (2+) has 6 O at 2.31 to 2.52 Å.", "n-type limit: not settled, since a calculation gave no energy for interstitial O (2−) and the atoms didn't settle around one form of O on Ca (4−), which might pin first. The structures that did settle put it at 1.42 eV or more, counted from the conduction-band bottom into the gap. With the Fermi level at that value, the Ca vacancy (2−) costs nothing. This is with chemical potentials, counted from the elements at 0 K, of −6.27 eV for Ca, 0.00 eV for P and −3.04 eV for O, in equilibrium with elemental P and solid CaP₂O₆.", "In that growth, with the Fermi level at the conduction-band bottom, the formation energies, in the order in which the acceptors would pin it, are −2.83 eV for the Ca vacancy (2−), −1.07 eV for P on O (−), −2.77 eV for the P vacancy (4−, spin 1/2), −3.38 eV for the P vacancy (5−), −1.68 eV for Ca on O (3−, spin 1/2), −1.08 eV for Ca on O (4−), 1.43 eV for O on Ca (4−), 1.45 eV for O on P (4−, spin 1/2), 0.79 eV for Ca on O (2−), 2.22 eV for O on Ca (3−, spin 1/2), 1.85 eV for O on Ca (2−), 3.52 eV for O on P (3−), 5.85 eV for O on P (2−, spin 1/2), 3.43 eV for Ca on O (−, spin 1/2), 5.76 eV for O on Ca (−, spin 1/2) and 9.69 eV for O on P (−). Where a defect costs more at a greater charge, by these energies it never takes that charge with the Fermi level in the gap. For a lower form of O on Ca (3−, spin 1/2), O on P (5−), O on P (7−), Ca on O (5−) and P on O (3−) there is only a rough estimate from PBEsol, by which each would pin the Fermi level later. Around the Ca vacancy (2−), its 6 nearest O (at first 2.28 to 2.34 Å away) move by up to 0.5 Å outwards.", "Interstitial P (5+), interstitial P (4+), O on Ca (2+), O on P (3+), O on P (2+), Ca on O (4+), P on O (5+) and P on O (4+) are left out, since each doesn't hold that charge here, and takes electrons from the valence band or from distant atoms. The Ca vacancy (−) is left out, since it gave no energy, so a limit may in truth lie deeper in the gap. Whether a defect holds a charge was tested only in PBEsol or r²SCAN, so a state that is left out might be held with the Fermi level between r²SCAN's band edge and HSE06's. One of the runs for each of O on Ca (2+), O on P (+), O on P (3+), Ca on O (4+), P on O (+), P on O (3+), P on O (5+), O on P (3−), O on P (5−), O on P (7−) and O on P (2−, spin 1/2) gave no usable energy, so a cheaper form may have been missed."]}, "run_times": {"this_property": ["Our DFT code, r²SCAN single point (64 atoms, 16 k-points): 17 s on 16 vCPUs (Intel Xeon).", "Our DFT code, HSE06 single point with band energies (64 atoms, 8 k-points, bands at 1 k-point): 4.5 min on 32 vCPUs (Intel Xeon).", "Our DFT code, r²SCAN single point with band energies (64 atoms, 32 k-points, bands at 4 k-points): 11 s on 16 vCPUs (AMD EPYC).", "Our DFT code, r²SCAN DFPT Γ-point phonons, permittivity and Born charges with their ground state (64 atoms, 16 k-points, further k-points of its own for the field's response): 9.6 min on 16 vCPUs (Intel Xeon).", "pydefect, finite-size charge corrections, 120 runs: 2 to 4 s each on 4 vCPUs, summing to 5.2 min.", "Our DFT code, r²SCAN DFPT permittivity and Born charges with their ground state (64 atoms, 16 k-points, further k-points of its own for the field's response): 35 s on 16 vCPUs (AMD EPYC).", "Our DFT code, RPA@r²SCAN dielectric matrix at one q-point with its ground state (64 atoms, 1 k-point, 4,106 empty bands, 100 eV screening cutoff): 3.6 min on 16 vCPUs (AMD EPYC).", "Our DFT code, DD-RSH-CAM single point (64 atoms, 8 k-points): 4.3 min on 32 vCPUs (Intel Xeon).", "Our DFT code, DD-RSH-CAM's screened stand-in single point with band energies (64 atoms, 8 k-points, bands at 1 k-point): 5.5 min on 32 vCPUs (Intel Xeon).", "Its runs, timed or not, include those on the perfect crystal, and any on an element, but not those behind its hull of competing phases."]}}